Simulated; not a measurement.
{"material": "amorphous Ge₁₅Sb₁₀Te₇₅", "family": "selector and phase-change alloys", "design": {"base": "Te", "second": "Sb", "second_percent": 10, "third": "Ge", "third_percent": 15, "fourth": null, "fourth_percent": 0}, "nominal_atomic_percent": {"Ge": 15.0, "Sb": 10.0, "Te": 75.0}, "method": "One cell of this glass, which learned potentials quenched from the melt and DFT then relaxed. One cell's values scatter about the glass's. The melts were cooled under a load, which was chosen to bring six trial glasses near their measured densities. So fast a quench leaves more disorder than a real glass has, and the composition may really crystallise or unmix. VASP then calculated the cells in r²SCAN+rVV10 at one k-point, without spin. A cell counts as relaxed if no force is over 0.15 eV/Å. A learned potential proposes how the ions follow a strain or a field, and directions in which it slides are pinned. That can leave one cell's modulus a fifth too high. The moduli are Voigt's averages, an upper bound. Neighbours are counted within 0.4 Å of the sum of their covalent radii but not across four-membered rings, and their means are over the atoms. The mean bond length averages each kind of bond's median. The formation energy is from the elements' crystals and molecules, whose runs had their own cutoff and k-meshes, with no correction. The electrons' responses are plain r²SCAN's. The spectrum is of independent electrons on a finer mesh, with the empty bands raised by HSE06's shift. Tauc's line is fitted where α is 100,000 to 400,000 per cm. The index is at 1550 nm, from that spectrum alone. The index leaves out the defects' absorption, below the Tauc gap or under 0.25 eV in r²SCAN. A nearly gapless cell's index can be a fifth from the others'.", "check_against_measurements": {"summary": "Against measurements on chalcogenide films and glasses, this method's mean error, and its root-mean-square error in a change, were: density 3% low and 4% (32 cases, and 1 with no value); Young's modulus 14% low and 20% (32 cases); index 7% high and 11% (18 cases); dielectric constant κ 4% high and 24% (8 cases, and 2 with no value); Tauc gap 22% low and 29% (27 cases). Over amorphous materials of all sorts, they were 1% high and 2% for 50 bond lengths, and 1% high and 13% for 53 coordination numbers. Between like materials the Tauc gap did no better than predicting no change. There were too few cases to judge dielectric constant κ. No formation energy or thermal conductivity was compared.", "properties": {"density": {"bar": "met", "least_change_taken_as_resolved": "10%"}, "Young's modulus": {"bar": "missed, with an error in a change of 20%, against a bar of 13% and 44% for predicting no change", "least_change_taken_as_resolved": "22%"}, "refractive index": {"bar": "missed, with an error in a change of 11%, against a bar of 3.5% and 22% for predicting no change", "least_change_taken_as_resolved": "13%"}, "mean bond length": {"bar": "missed, with an error in a change of 2.7% among films, against a bar of 2% and 22% for predicting no change", "least_change_taken_as_resolved": "4%"}, "mean coordination number": {"bar": "missed, with an error in a change of 13% (15% among films), against a bar of 10% and 69% for predicting no change", "least_change_taken_as_resolved": "17%"}}, "failed": {"Tauc gap, between like materials": "an error in a change of 29%, against a bar of 9% and 24% for predicting no change"}}, "atoms_in_the_cell": {"Ge": 15, "Sb": 10, "Te": 75}, "density_g_per_cm3": 5.651, "youngs_modulus_gpa": 20.112, "mean_coordination": 2.48, "mean_bond_length_angstrom": 2.775, "formation_energy_ev_per_atom": 0.054, "refractive_index": 4.612, "tauc_gap_ev": 0.527, "bulk_modulus_gpa": 17.026, "shear_modulus_gpa": 7.717, "hse06_gap_between_levels_at_gamma_ev": 0.35, "failures": ["It gave no response to a field. Its gap in r²SCAN is under 0.25 eV, which is too narrow for a finite field."], "structure_from_the_learned_potential": {"cubic_cell_side_angstrom": 15.021, "positions_angstrom": {"Ge": [[6.766, 0.003, 3.126], [0.011, 10.774, 11.788], [11.613, 11.142, 12.547], [14.777, 5.885, 1.628], [6.136, 5.92, 11.389], [1.656, 8.658, 13.914], [6.1, 2.213, 0.086], [2.658, 3.685, 8.256], [7.17, 14.212, 14.086], [14.416, 2.07, 1.561], [9.749, 12.083, 5.026], [8.482, 2.743, 12.236], [0.243, 10.338, 6.499], [5.773, 1.815, 7.201], [3.093, 3.35, 1.493]], "Sb": [[9.577, 6.376, 8.043], [8.695, 11.839, 1.494], [4.015, 9.946, 5.621], [13.571, 14.568, 5.355], [1.099, 2.461, 4.987], [13.776, 14.338, 12.933], [12.227, 12.619, 9.25], [0.331, 1.083, 9.085], [3.459, 8.368, 2.128], [5.822, 8.016, 8.538]], "Te": [[9.862, 1.264, 6.756], [3.48, 6.842, 14.654], [1.808, 5.086, 11.535], [12.807, 0.267, 0.681], [3.791, 3.099, 14.033], [12.389, 6.154, 10.068], [7.762, 12.121, 10.728], [6.094, 2.989, 9.519], [9.384, 12.172, 7.813], [10.617, 3.907, 0.46], [10.619, 1.973, 13.561], [3.292, 7.324, 6.215], [7.02, 6.109, 6.878], [0.076, 3.637, 7.674], [7.257, 12.36, 3.92], [9.061, 3.273, 9.674], [8.561, 14.643, 8.784], [6.499, 10.257, 6.934], [5.459, 3.236, 2.565], [3.083, 6.051, 9.244], [14.922, 13.069, 10.338], [2.424, 11.698, 0.718], [11.47, 7.65, 14.134], [6.831, 6.153, 1.577], [14.84, 8.22, 7.959], [2.671, 11.168, 12.843], [5.368, 8.021, 12.862], [13.376, 2.462, 3.977], [5.294, 7.047, 3.87], [1.852, 12.132, 3.71], [14.507, 4.058, 14.852], [6.882, 11.715, 13.349], [3.681, 13.52, 11.465], [5.276, 14.284, 6.877], [7.617, 2.563, 5.568], [7.808, 7.963, 10.568], [11.701, 9.105, 2.97], [13.64, 11.571, 14.17], [1.754, 9.331, 9.78], [9.134, 5.391, 3.65], [12.474, 0.424, 8.234], [9.18, 2.783, 2.573], [12.791, 6.064, 3.396], [1.95, 5.297, 2.935], [10.56, 5.94, 12.209], [12.103, 3.409, 9.66], [14.614, 13.492, 2.687], [0.397, 7.479, 11.821], [7.744, 8.778, 1.293], [10.477, 14.639, 4.522], [14.335, 2.089, 11.749], [5.096, 11.914, 9.708], [10.874, 4.882, 5.971], [2.385, 11.414, 7.595], [1.287, 14.954, 6.314], [7.59, 4.879, 13.446], [10.523, 8.896, 7.052], [6.671, 0.818, 12.05], [10.674, 13.426, 11.725], [1.251, 0.618, 13.291], [9.392, 8.747, 4.444], [5.148, 10.392, 1.179], [14.799, 6.714, 5.246], [9.727, 9.795, 13.767], [11.351, 11.938, 2.442], [3.994, 3.396, 6.041], [1.8, 1.129, 2.17], [12.381, 9.808, 10.437], [13.119, 11.803, 6.402], [9.362, 14.408, 0.461], [0.652, 9.551, 4.08], [14.812, 8.333, 0.763], [5.249, 14.621, 0.789], [4.37, 14.82, 4.351], [3.078, 1.79, 9.972]]}}, "structure_relaxed_by_dft": {"cubic_cell_side_angstrom": 15.169, "positions_angstrom": {"Ge": [[6.834, 15.063, 3.242], [14.628, 10.796, 11.121], [11.624, 11.314, 12.543], [14.959, 5.914, 1.618], [6.721, 6.126, 11.908], [1.468, 8.768, 13.969], [6.238, 2.336, 0.303], [2.548, 3.873, 8.281], [7.336, 14.465, 14.29], [14.608, 1.965, 1.476], [9.898, 12.328, 5.138], [8.736, 2.898, 12.569], [0.144, 10.21, 6.54], [5.693, 1.545, 7.741], [3.153, 3.369, 1.505]], "Sb": [[9.686, 6.388, 8.024], [8.82, 11.955, 1.544], [3.933, 9.947, 6.052], [13.838, 14.563, 5.121], [1.122, 2.436, 5.029], [14.072, 14.411, 12.864], [12.316, 13.034, 9.072], [0.266, 1.065, 9.101], [3.698, 8.745, 1.998], [5.951, 7.751, 8.659]], "Te": [[9.725, 1.454, 6.758], [3.422, 6.999, 14.719], [1.524, 4.834, 11.566], [13.151, 0.04, 0.546], [3.985, 3.265, 14.226], [12.418, 6.147, 10.062], [7.895, 12.422, 10.75], [6.01, 4.161, 10.316], [9.383, 12.742, 7.892], [10.914, 3.786, 0.701], [10.851, 1.951, 13.842], [3.404, 7.248, 6.49], [7.181, 6.065, 6.745], [15.137, 3.574, 7.632], [7.389, 12.415, 3.993], [8.904, 3.658, 10.034], [8.563, 15.148, 9.038], [6.44, 10.213, 7.368], [5.426, 3.352, 2.744], [2.865, 6.204, 9.44], [15.15, 13.207, 10.163], [2.869, 11.584, 0.545], [11.751, 7.895, 14.183], [6.717, 6.266, 1.696], [14.363, 7.901, 7.419], [2.762, 11.463, 12.893], [5.142, 8.048, 12.777], [13.539, 2.307, 3.881], [5.39, 7.259, 3.977], [2.214, 12.199, 3.898], [14.622, 4.043, 14.984], [7.065, 12.013, 13.39], [3.875, 13.816, 11.736], [5.009, 14.195, 6.868], [7.3, 2.274, 5.672], [8.138, 7.95, 10.57], [11.862, 9.205, 3.171], [14.072, 11.288, 13.692], [1.249, 9.052, 10.22], [9.281, 5.272, 3.748], [12.684, 0.528, 8.014], [9.085, 2.76, 2.568], [13.056, 6.033, 3.488], [2.12, 5.473, 2.737], [10.812, 6.056, 12.405], [11.991, 3.435, 9.681], [15.163, 13.472, 2.662], [0.05, 7.235, 12.197], [8.115, 8.658, 1.253], [10.541, 14.912, 4.646], [14.174, 2.018, 11.67], [5.186, 12.271, 9.825], [11.089, 4.954, 5.928], [2.124, 11.178, 8.025], [1.273, 15.076, 6.305], [8.011, 5.058, 13.943], [10.367, 9.03, 7.178], [6.796, 1.118, 12.432], [10.942, 13.7, 11.773], [1.195, 0.869, 13.176], [9.501, 8.819, 4.53], [5.671, 10.37, 0.947], [0.073, 6.488, 5.262], [9.837, 9.945, 13.899], [11.465, 12.002, 2.591], [4.025, 3.29, 6.253], [1.869, 1.153, 2.177], [12.227, 9.943, 10.35], [13.274, 11.84, 6.367], [9.494, 14.587, 0.615], [0.943, 9.69, 4.103], [14.925, 8.371, 0.818], [5.365, 14.849, 0.808], [4.36, 14.889, 4.262], [2.897, 2.235, 10.248]]}}, "run_times": ["melt and quench on a learned NEP in LAMMPS, and an anneal on PET-MAD-S 1.6, 6 runs (100 atoms): 997 to 1,146 s each on 4 vCPUs (AMD EPYC).", "r²SCAN+rVV10 relaxation in VASP, 6 runs (100 atoms): 805 to 3,038 s each on 16 vCPUs (AMD EPYC).", "a step, with no result, 4 runs: 75 to 145 s each on 16 vCPUs (AMD EPYC, Intel Xeon).", "r²SCAN+rVV10 elastic constants in VASP, 6 runs (100 atoms): 1,073 to 1,775 s each on 16 vCPUs (AMD EPYC, Intel Xeon).", "HSE06 levels in VASP, 4 runs (100 atoms): 260 to 414 s each on 16 vCPUs (AMD EPYC).", "r²SCAN optical spectrum in VASP, 4 runs (100 atoms): 587 to 1,019 s each on 16 vCPUs (AMD EPYC, Intel Xeon)."]}